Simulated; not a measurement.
{"material": "amorphous Si₉Se₉₁", "family": "selector and phase-change alloys", "design": {"base": "Se", "second": "Si", "second_percent": 9, "third": null, "third_percent": 0, "fourth": null, "fourth_percent": 0}, "nominal_atomic_percent": {"Se": 91.0, "Si": 9.0}, "method": "One cell of this glass, which learned potentials quenched from the melt and DFT then relaxed. One cell's values scatter about the glass's. The melts were cooled under a load, which was chosen to bring six trial glasses near their measured densities. So fast a quench leaves more disorder than a real glass has, and the composition may really crystallise or unmix. VASP then calculated the cells in r²SCAN+rVV10 at one k-point, without spin. A cell counts as relaxed if no force is over 0.15 eV/Å. A learned potential proposes how the ions follow a strain or a field, and directions in which it slides are pinned. That can leave one cell's modulus a fifth too high. The moduli are Voigt's averages, an upper bound. Neighbours are counted within 0.4 Å of the sum of their covalent radii but not across four-membered rings, and their means are over the atoms. The mean bond length averages each kind of bond's median. The formation energy is from the elements' crystals and molecules, whose runs had their own cutoff and k-meshes, with no correction. The electrons' responses are plain r²SCAN's. The spectrum is of independent electrons on a finer mesh, with the empty bands raised by HSE06's shift. Tauc's line is fitted where α is 100,000 to 400,000 per cm. The index is at 1550 nm, from that spectrum alone. The index leaves out the defects' absorption, below the Tauc gap or under 0.25 eV in r²SCAN. A nearly gapless cell's index can be a fifth from the others'.", "check_against_measurements": {"summary": "Against measurements on chalcogenide films and glasses, this method's mean error, and its root-mean-square error in a change, were: density 3% low and 4% (32 cases, and 1 with no value); Young's modulus 14% low and 20% (32 cases); index 7% high and 11% (18 cases); dielectric constant κ 4% high and 24% (8 cases, and 2 with no value); Tauc gap 22% low and 29% (27 cases). Over amorphous materials of all sorts, they were 1% high and 2% for 50 bond lengths, and 1% high and 13% for 53 coordination numbers. Between like materials the Tauc gap did no better than predicting no change. There were too few cases to judge dielectric constant κ. No formation energy or thermal conductivity was compared.", "properties": {"density": {"bar": "met", "least_change_taken_as_resolved": "10%"}, "Young's modulus": {"bar": "missed, with an error in a change of 20%, against a bar of 13% and 44% for predicting no change", "least_change_taken_as_resolved": "22%"}, "refractive index": {"bar": "missed, with an error in a change of 11%, against a bar of 3.5% and 22% for predicting no change", "least_change_taken_as_resolved": "13%"}, "mean bond length": {"bar": "missed, with an error in a change of 2.7% among films, against a bar of 2% and 22% for predicting no change", "least_change_taken_as_resolved": "4%"}, "mean coordination number": {"bar": "missed, with an error in a change of 13% (15% among films), against a bar of 10% and 69% for predicting no change", "least_change_taken_as_resolved": "17%"}}, "failed": {"Tauc gap, between like materials": "an error in a change of 29%, against a bar of 9% and 24% for predicting no change"}}, "atoms_in_the_cell": {"Se": 91, "Si": 9}, "density_g_per_cm3": 4.019, "youngs_modulus_gpa": 12.57, "mean_coordination": 2.16, "mean_bond_length_angstrom": 2.339, "formation_energy_ev_per_atom": -0.034, "bulk_modulus_gpa": 10.313, "shear_modulus_gpa": 4.846, "failures": [], "structure_from_the_learned_potential": {"cubic_cell_side_angstrom": 14.433, "positions_angstrom": {"Se": [[0.628, 3.75, 2.696], [12.627, 8.143, 12.952], [13.713, 9.329, 8.409], [11.983, 4.577, 0.567], [10.236, 8.084, 3.399], [12.129, 2.345, 10.431], [3.313, 2.497, 3.087], [2.437, 4.146, 5.995], [4.128, 7.368, 10.859], [8.889, 13.957, 13.709], [5.476, 5.214, 8.195], [3.691, 13.551, 4.994], [12.898, 4.752, 2.758], [2.299, 7.371, 7.501], [4.9, 0.566, 0.468], [4.8, 13.671, 10.309], [11.406, 1.894, 3.127], [3.78, 5.047, 11.218], [6.745, 1.542, 12.353], [8.564, 4.207, 2.503], [6.296, 8.669, 8.001], [1.984, 9.111, 1.772], [13.46, 10.257, 3.462], [3.283, 10.849, 12.028], [4.385, 1.613, 12.889], [7.928, 4.374, 10.372], [12.595, 6.912, 5.932], [12.447, 7.819, 9.663], [1.836, 13.462, 2.21], [6.039, 8.529, 14.035], [11.66, 4.505, 11.372], [3.135, 4.998, 0.196], [8.76, 12.983, 9.787], [7.217, 11.763, 3.395], [2.243, 0.733, 8.044], [6.819, 6.835, 12.72], [12.168, 4.654, 5.612], [8.61, 0.014, 6.413], [11.965, 12.803, 1.359], [8.757, 2.759, 0.622], [10.298, 7.948, 8.773], [11.66, 1.689, 6.941], [0.212, 0.292, 1.063], [10.474, 10.928, 1.227], [1.975, 8.231, 3.947], [3.238, 2.491, 9.317], [1.291, 1.799, 14.053], [0.885, 0.757, 11.949], [5.494, 13.163, 8.13], [7.315, 4.901, 6.745], [5.412, 2.032, 6.366], [1.913, 4.81, 12.555], [6.357, 3.627, 3.011], [9.515, 4.137, 12.137], [7.694, 8.529, 1.367], [9.881, 0.064, 2.977], [8.446, 11.28, 5.342], [12.828, 7.742, 0.859], [12.926, 12.989, 8.564], [9.655, 10.572, 9.258], [2.431, 10.482, 4.739], [14.011, 11.276, 9.702], [10.767, 11.555, 4.982], [0.295, 9.133, 12.632], [13.683, 13.755, 4.921], [0.032, 2.37, 10.479], [5.996, 9.982, 9.975], [2.175, 8.041, 9.74], [8.001, 0.682, 4.214], [1.122, 5.301, 7.566], [5.327, 5.603, 2.347], [5.358, 12.756, 14.416], [10.48, 7.898, 5.808], [2.761, 12.523, 10.448], [3.174, 11.868, 14.126], [11.627, 12.474, 12.089], [3.294, 10.335, 6.841], [1.542, 5.716, 1.663], [12.089, 1.374, 13.794], [8.618, 7.494, 11.097], [0.471, 1.335, 4.866], [0.041, 12.601, 6.743], [8.204, 10.772, 12.706], [7.265, 2.1, 10.19], [5.644, 10.122, 6.348], [6.404, 9.569, 2.977], [9.319, 1.975, 7.4], [7.205, 6.76, 5.3], [14.302, 10.975, 14.088], [12.387, 3.688, 7.832], [5.043, 6.73, 4.41]], "Si": [[4.097, 3.519, 7.451], [2.39, 0.627, 3.784], [11.139, 13.752, 13.883], [11.176, 10.137, 3.243], [14.16, 9.514, 1.43], [11.001, 2.562, 0.982], [4.174, 0.195, 6.948], [9.336, 12.582, 11.898], [8.13, 9.708, 10.713]]}}, "structure_relaxed_by_dft": {"cubic_cell_side_angstrom": 14.54, "positions_angstrom": {"Se": [[0.606, 3.647, 2.602], [12.883, 8.19, 13.034], [13.653, 9.415, 8.508], [12.02, 4.641, 0.54], [10.327, 8.195, 3.417], [12.096, 2.385, 10.508], [3.218, 2.569, 3.207], [2.271, 4.212, 6.024], [4.143, 7.402, 10.937], [8.878, 13.96, 14.016], [5.368, 5.251, 8.128], [3.591, 13.648, 5.011], [13.006, 4.765, 2.7], [2.25, 7.505, 7.567], [5.234, 0.617, 0.41], [4.793, 13.784, 10.284], [11.481, 1.982, 3.153], [3.905, 5.059, 11.289], [7.078, 1.357, 11.915], [8.565, 4.032, 2.621], [6.263, 8.661, 8.096], [1.998, 9.104, 1.727], [13.594, 10.346, 3.501], [3.479, 10.943, 12.19], [4.81, 1.505, 12.858], [7.828, 4.694, 10.523], [12.776, 6.99, 5.883], [12.644, 7.719, 9.736], [1.872, 13.63, 2.155], [5.883, 8.611, 14.282], [11.59, 4.479, 11.523], [3.189, 4.971, 0.175], [8.648, 13.155, 10.103], [7.297, 11.93, 3.589], [2.157, 0.75, 8.083], [6.659, 6.951, 12.99], [12.488, 4.702, 5.586], [8.799, 0.037, 6.664], [12.025, 12.964, 1.444], [8.814, 2.738, 0.632], [10.415, 7.511, 8.971], [12.002, 1.711, 6.966], [0.254, 0.31, 0.975], [10.551, 11.085, 1.335], [1.977, 8.155, 3.86], [3.119, 2.553, 9.327], [1.402, 1.734, 14.019], [0.855, 0.743, 11.936], [5.389, 13.197, 8.091], [7.187, 4.853, 6.667], [5.343, 2.025, 6.433], [2.031, 4.697, 12.582], [6.293, 3.582, 2.902], [9.379, 4.222, 12.234], [7.6, 8.763, 1.405], [9.957, 0.121, 3.152], [8.554, 11.296, 5.488], [12.94, 7.886, 0.867], [13.079, 13.075, 8.653], [9.718, 11.137, 9.355], [2.439, 10.407, 4.708], [13.993, 11.329, 9.878], [10.853, 11.664, 5.071], [0.4, 9.276, 12.793], [13.899, 13.677, 4.978], [14.451, 2.398, 10.565], [6.125, 10.054, 10.025], [2.186, 8.112, 9.823], [8.143, 0.752, 4.497], [1.196, 5.37, 7.785], [5.48, 5.655, 2.182], [5.481, 12.834, 0.129], [10.628, 7.923, 5.759], [2.813, 12.561, 10.608], [3.285, 12.012, 14.268], [11.625, 12.577, 12.279], [3.298, 10.367, 6.819], [1.497, 5.626, 1.57], [12.105, 1.394, 13.883], [9.079, 7.747, 10.921], [0.355, 1.269, 4.845], [0.207, 12.752, 6.91], [8.293, 10.671, 12.804], [7.047, 2.484, 9.933], [5.673, 10.099, 6.398], [6.374, 9.807, 3.101], [9.699, 1.924, 7.635], [7.228, 6.747, 5.27], [14.432, 11.127, 14.219], [12.588, 3.762, 7.85], [5.123, 6.76, 4.243]], "Si": [[3.966, 3.534, 7.428], [2.331, 0.645, 3.811], [11.159, 13.884, 14.08], [11.301, 10.258, 3.32], [14.293, 9.633, 1.439], [11.074, 2.615, 0.984], [4.075, 0.187, 6.965], [9.341, 12.612, 12.219], [8.3, 9.893, 10.663]]}}, "run_times": ["melt and quench on a learned NEP in LAMMPS, and an anneal on PET-MAD-S 1.6, 6 runs (100 atoms): 1,095 to 1,357 s each on 4 vCPUs (AMD EPYC).", "r²SCAN+rVV10 relaxation in VASP, 6 runs (100 atoms): 757 to 3,310 s each on 16 vCPUs (AMD EPYC).", "r²SCAN response to a field in VASP, 2 runs (100 atoms): 1,314 to 2,876 s each on 16 vCPUs (AMD EPYC, Intel Xeon).", "r²SCAN+rVV10 force constants in VASP, 2 runs (100 atoms): 434 to 540 s each on 16 vCPUs (AMD EPYC).", "r²SCAN+rVV10 elastic constants in VASP, 6 runs (100 atoms): 632 to 1,214 s each on 16 vCPUs (AMD EPYC, Intel Xeon).", "HSE06 levels in VASP, 4 runs (100 atoms): 175 to 307 s each on 16 vCPUs (AMD EPYC, Intel Xeon).", "r²SCAN optical spectrum in VASP, 4 runs (100 atoms): 441 to 855 s each on 16 vCPUs (AMD EPYC).", "r²SCAN response to a field in VASP, with no result, 2 runs: 69 to 8,486 s each on 16 vCPUs (AMD EPYC)."]}